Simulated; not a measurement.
{"material": "amorphous La₀.₉B₀.₁O₁.₅ on 4H-SiC", "family": "amorphous insulators on GaN and silicon carbide", "design": {"channel": "4H-SiC", "host": "La", "guest": "B", "share": 0.1, "nitrogen": 0}, "what": "one cell of amorphous La₀.₉B₀.₁O₁.₅", "formula": "La34B4O57", "method": "Quenched from the melt with the learned potential PET-MAD, which also gave the vibrations, and relaxed with its cell in r²SCAN (our DFT code). The gap with vibrations is from one snapshot, so its difference from the gap at rest is noisy. A gap is at Γ. It passes over one filled level for every 20 anions, and up to as many empty ones that are spread over fewer than ten atoms. The optical permittivity is from r²SCAN in VASP.", "check_against_measurements": {"summary": "Barriers for holes were compared with 18 photoemission values from three groups, mostly of simple oxides on GaN. A change of insulator within one group's values was 0.63 eV off, against 1.03 eV for predicting no change, but among the metal oxides alone it was hardly better than predicting no change. Barriers for electrons failed the same check (1.6 eV off, no better than no change), and oxynitrides, the interface's own dipole and the other properties are unchecked.", "properties": {"barrier for holes": {"bar": "missed, with an error in a change of 0.63 eV, where 0.5 was allowed and predicting no change gives 1.03", "least_change_taken_as_resolved": "0.65 eV"}}, "failed": {"barrier for electrons": "an error in a change of 1.63 eV, against a bar of 0.50 and 1.60 for predicting no change"}}, "known_limit": "Against 12 measured cases on GaN and SiC, ten of this method's conduction edges were within about 0.8 eV, as often high as low. MgO's was about 3 eV too low, and that of an oxide of Al and Ti 1.5 eV too high. So a change in the barrier for electrons between insulators was no better than predicting none.", "caveats": ["By our own rule, a cell is partly crystallised if its cations' strongest Bragg peak is over half a perfect crystal's. Glassy ones have 0.15 to 0.4 of it, and some lie between.", "The hybrid's gaps of these glasses can miss those of real films by about 2 eV either way. Silica's is 9.9 eV against a measured 8.9 (Afanas'ev and Stesmans, 2000), and MgO's barriers on GaN are 2.3 eV for holes and 0.1 for electrons, against a measured 1.2 and 2.8 (Supardan and colleagues, 2019)."], "quench_ps": 13.8, "partly_crystallised": false, "density_g_cm3": 5.633, "optical_permittivity_zz": 3.961, "gap_ev": {"r2scan": 3.518, "hse06": 4.494, "dielectric_dependent_pbe0": 5.251, "dielectric_dependent_pbe0_with_vibrations": 5.082}, "cations": {"B": {"anions_around": 3.0, "median_bond_angstrom": 1.375}, "La": {"anions_around": 6.294, "median_bond_angstrom": 2.453}}, "largest_force_left_ev_angstrom": 0.046, "structure_from_learned_potential": {"lattice_angstrom": [[11.86, 0.0, 0.0], [0.0, 11.86, 0.0], [0.0, 0.0, 11.86]], "sites_fractional": [["O", 0.7371, 0.2788, 0.0368], ["La", 0.5643, 0.7569, 0.5269], ["O", 0.1787, 0.0419, 0.425], ["O", 0.2582, 0.7123, 0.9477], ["La", 0.1289, 0.4688, 0.1815], ["O", 0.426, 0.9647, 0.4547], ["O", 0.8458, 0.9815, 0.5915], ["O", 0.9796, 0.2225, 0.5697], ["O", 0.1293, 0.9638, 0.1135], ["O", 0.0297, 0.9327, 0.7602], ["O", 0.6835, 0.0304, 0.1227], ["O", 0.9655, 0.1626, 0.1088], ["O", 0.9871, 0.6986, 0.7921], ["La", 0.619, 0.4289, 0.0851], ["La", 0.329, 0.5008, 0.8939], ["La", 0.3299, 0.121, 0.8141], ["O", 0.2442, 0.1699, 0.006], ["La", 0.0782, 0.6419, 0.4613], ["O", 0.9474, 0.4398, 0.8253], ["O", 0.9664, 0.7168, 0.3283], ["La", 0.6631, 0.0789, 0.5628], ["La", 0.8394, 0.2876, 0.7153], ["La", 0.8802, 0.5762, 0.6717], ["La", 0.3334, 0.1624, 0.509], ["O", 0.4639, 0.1457, 0.6476], ["La", 0.9971, 0.8221, 0.1677], ["O", 0.2356, 0.5345, 0.3496], ["O", 0.3021, 0.7872, 0.2231], ["O", 0.2819, 0.5743, 0.0882], ["O", 0.2384, 0.3509, 0.5476], ["La", 0.6169, 0.6083, 0.7897], ["B", 0.2149, 0.6575, 0.0384], ["O", 0.8789, 0.1587, 0.8635], ["La", 0.3053, 0.9074, 0.0609], ["O", 0.9315, 0.7237, 0.5573], ["O", 0.105, 0.6651, 0.0737], ["La", 0.8392, 0.8474, 0.4338], ["La", 0.0788, 0.096, 0.255], ["O", 0.9301, 0.2057, 0.3776], ["O", 0.7231, 0.3764, 0.2547], ["O", 0.197, 0.368, 0.0094], ["O", 0.5197, 0.4792, 0.9129], ["La", 0.1638, 0.7804, 0.7646], ["La", 0.9296, 0.6195, 0.9611], ["O", 0.6576, 0.1417, 0.3641], ["O", 0.76, 0.6868, 0.8978], ["La", 0.8403, 0.8548, 0.7609], ["La", 0.721, 0.8385, 0.0424], ["La", 0.3509, 0.525, 0.5596], ["O", 0.3991, 0.0412, 0.1577], ["O", 0.9135, 0.8825, 0.9888], ["La", 0.3927, 0.616, 0.2541], ["O", 0.4885, 0.3897, 0.5432], ["B", 0.8934, 0.2201, 0.4863], ["La", 0.5768, 0.3271, 0.3785], ["O", 0.9288, 0.9641, 0.2908], ["La", 0.0377, 0.0338, 0.9346], ["O", 0.1756, 0.28, 0.2574], ["La", 0.543, 0.0003, 0.2886], ["La", 0.1391, 0.3673, 0.7175], ["O", 0.8411, 0.6981, 0.1274], ["O", 0.239, 0.9496, 0.8772], ["La", 0.5287, 0.3175, 0.7375], ["O", 0.655, 0.9152, 0.4575], ["La", 0.2804, 0.8643, 0.4097], ["La", 0.3544, 0.2344, 0.1679], ["B", 0.6343, 0.7034, 0.2609], ["La", 0.9302, 0.311, 0.9866], ["La", 0.7892, 0.1722, 0.2159], ["O", 0.2006, 0.1311, 0.6634], ["O", 0.9406, 0.4739, 0.1024], ["O", 0.7145, 0.7207, 0.6522], ["O", 0.4736, 0.3942, 0.2012], ["La", 0.6745, 0.1155, 0.9256], ["O", 0.6114, 0.6061, 0.199], ["O", 0.2287, 0.5503, 0.7296], ["La", 0.0888, 0.3448, 0.4312], ["O", 0.1725, 0.8092, 0.567], ["O", 0.6941, 0.6918, 0.3618], ["O", 0.3266, 0.336, 0.7889], ["O", 0.4691, 0.6407, 0.6694], ["B", 0.1842, 0.2601, 0.9669], ["O", 0.6796, 0.1906, 0.7326], ["O", 0.4077, 0.686, 0.4343], ["O", 0.7868, 0.2439, 0.521], ["O", 0.1068, 0.2389, 0.8827], ["La", 0.8368, 0.5533, 0.264], ["O", 0.7112, 0.4484, 0.7188], ["O", 0.595, 0.8049, 0.2225], ["La", 0.0574, 0.0238, 0.5907], ["O", 0.0217, 0.4808, 0.5752], ["O", 0.0026, 0.4858, 0.3348], ["O", 0.6918, 0.9261, 0.8687], ["O", 0.4341, 0.1986, 0.3409], ["O", 0.4979, 0.1924, 0.9004]]}, "structure_after_r2scan": {"lattice_angstrom": [[12.102, 0.244, 0.297], [0.244, 11.62, -0.044], [0.297, -0.044, 11.914]], "sites_fractional": [["O", 0.7387, 0.2828, 0.0319], ["La", 0.5539, 0.7688, 0.5218], ["O", 0.177, 0.0441, 0.4255], ["O", 0.2534, 0.7122, 0.9502], ["La", 0.1229, 0.4673, 0.1788], ["O", 0.4245, 0.9528, 0.4559], ["O", 0.8473, 0.9864, 0.5943], ["O", 0.9818, 0.2264, 0.5626], ["O", 0.1217, 0.9552, 0.1132], ["O", 0.0312, 0.9298, 0.7569], ["O", 0.6846, 0.0352, 0.1269], ["O", 0.966, 0.1601, 0.1079], ["O", 0.9903, 0.6946, 0.7937], ["La", 0.6217, 0.4391, 0.078], ["La", 0.3304, 0.497, 0.8984], ["La", 0.3336, 0.116, 0.8139], ["O", 0.2451, 0.1557, 0.0147], ["La", 0.077, 0.6439, 0.4556], ["O", 0.9526, 0.431, 0.8201], ["O", 0.958, 0.7161, 0.3295], ["La", 0.6692, 0.0894, 0.561], ["La", 0.8397, 0.2853, 0.715], ["La", 0.8887, 0.5753, 0.6774], ["La", 0.3376, 0.1564, 0.5123], ["O", 0.4695, 0.1426, 0.6457], ["La", 0.9833, 0.8256, 0.1697], ["O", 0.2296, 0.5308, 0.3483], ["O", 0.2983, 0.7829, 0.2186], ["O", 0.2757, 0.5718, 0.0888], ["O", 0.2479, 0.3511, 0.5481], ["La", 0.618, 0.6187, 0.7798], ["B", 0.2088, 0.657, 0.0406], ["O", 0.887, 0.1538, 0.8588], ["La", 0.2994, 0.9086, 0.0594], ["O", 0.9332, 0.731, 0.5664], ["O", 0.099, 0.6638, 0.075], ["La", 0.8344, 0.8451, 0.4422], ["La", 0.0783, 0.0983, 0.2533], ["O", 0.9371, 0.2172, 0.371], ["O", 0.7185, 0.3788, 0.251], ["O", 0.204, 0.3603, 0.0132], ["O", 0.5187, 0.4806, 0.9022], ["La", 0.1664, 0.7704, 0.7621], ["La", 0.9287, 0.6232, 0.9638], ["O", 0.653, 0.1537, 0.3647], ["O", 0.7574, 0.6775, 0.8984], ["La", 0.8429, 0.8594, 0.7579], ["La", 0.7185, 0.8375, 0.0453], ["La", 0.351, 0.5355, 0.565], ["O", 0.3949, 0.0329, 0.1657], ["O", 0.9108, 0.8739, 0.9871], ["La", 0.3862, 0.6059, 0.2493], ["O", 0.4946, 0.398, 0.5486], ["B", 0.8993, 0.2273, 0.4805], ["La", 0.5648, 0.337, 0.3701], ["O", 0.9244, 0.9712, 0.2981], ["La", 0.0386, 0.0262, 0.9326], ["O", 0.178, 0.2774, 0.2524], ["La", 0.5439, 0.0068, 0.2905], ["La", 0.1461, 0.3647, 0.721], ["O", 0.8333, 0.6969, 0.1327], ["O", 0.2396, 0.9456, 0.8718], ["La", 0.528, 0.3195, 0.7363], ["O", 0.6545, 0.9254, 0.4581], ["La", 0.2818, 0.861, 0.4028], ["La", 0.3578, 0.231, 0.1624], ["B", 0.6289, 0.7038, 0.2639], ["La", 0.9304, 0.3076, 0.9834], ["La", 0.7914, 0.1733, 0.2194], ["O", 0.2012, 0.1333, 0.6657], ["O", 0.9417, 0.4706, 0.1021], ["O", 0.7076, 0.7357, 0.646], ["O", 0.4728, 0.397, 0.189], ["La", 0.6715, 0.1198, 0.9292], ["O", 0.6019, 0.6088, 0.2006], ["O", 0.2313, 0.5527, 0.7393], ["La", 0.1024, 0.3458, 0.433], ["O", 0.1819, 0.7907, 0.5613], ["O", 0.6856, 0.6868, 0.3622], ["O", 0.3282, 0.3307, 0.7899], ["O", 0.4672, 0.6517, 0.6677], ["B", 0.188, 0.2501, 0.975], ["O", 0.6805, 0.1937, 0.7378], ["O", 0.4106, 0.6803, 0.4274], ["O", 0.793, 0.2474, 0.5195], ["O", 0.1158, 0.2314, 0.8915], ["La", 0.8348, 0.5477, 0.2674], ["O", 0.7208, 0.4551, 0.7169], ["O", 0.5976, 0.8111, 0.2274], ["La", 0.0595, 0.028, 0.593], ["O", 0.0363, 0.4857, 0.5782], ["O", 0.9989, 0.4803, 0.3385], ["O", 0.6912, 0.9277, 0.8749], ["O", 0.4306, 0.2017, 0.3389], ["O", 0.4923, 0.1854, 0.9044]]}, "run_times": ["r²SCAN and HSE06 on the channel's crystal in our DFT code (8 atoms): 8 s on 16 vCPUs (Intel Xeon).", "melt, quench and vibrations of the glass with PET-MAD, 6 runs (95 atoms): 831 to 1,087 s each on 4 vCPUs (Intel Xeon).", "r²SCAN relaxation of the glass in our DFT code, 6 runs (95 atoms): 222 to 723 s each on 16 vCPUs (AMD EPYC, Intel Xeon).", "levels of the glass in our DFT code, once with HSE06 and twice with dielectric-dependent PBE0, 6 runs (95 atoms): 248 to 465 s each on 16 vCPUs (AMD EPYC, Intel Xeon).", "melt and quench of the insulator on the channel with PET-MAD, 10 runs (265 atoms): 661 to 1,775 s each on 16 vCPUs (AMD EPYC, Intel Xeon).", "r²SCAN relaxation of the stack in our DFT code, 10 runs (361 atoms): 255 to 713 s each on 16 vCPUs (AMD EPYC, Intel Xeon)."]}